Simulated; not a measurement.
{"formula": "K2Sc2TiS6", "space_group": "C2/m", "property": "electric field gradients and quadrupole couplings", "method": {"name": "r²SCAN", "program": "dft", "known_error": "In our tests on 74 crystals, 83 quadrupole couplings of various elements lay typically 10% from the measured ones, and within 25% four times in five, though small ones can be far off."}, "notes": ["The gradients are for atoms at rest. Vzz is the tensor's principal value of largest size. A coupling is the size of eQVzz/h, for the isotope's tabulated quadrupole moment Q (Stone, IAEA, INDC(NDS)-0833, 2021). A site's number counts its element's sites in the structure's order.", "The remaining notes are on the crystal's structure and ground state.", "The gap in r²SCAN is typically 20 to 30% too narrow, by our tests."], "caution": "Some of these results are doubtful; see the notes after them.", "values": {"sites": {"K": {"Vzz_1e21_V_per_m2": -2.54, "asymmetry": 0.11, "isotope": "39K", "quadrupole_coupling_size_MHz": 3.7, "highest_NQR_line_MHz": 1.85}, "Sc": {"Vzz_1e21_V_per_m2": 0.27, "asymmetry": 0.27, "Vzz_axis": "at 25° to its shortest bond (to S)", "isotope": "45Sc", "quadrupole_coupling_size_MHz": 1.46, "highest_NQR_line_MHz": 0.31}, "Ti": {"Vzz_1e21_V_per_m2": -0.39, "asymmetry": 0.96, "isotope": "49Ti", "quadrupole_coupling_size_MHz": 2.34, "highest_NQR_line_MHz": 0.451}, "S1": {"Vzz_1e21_V_per_m2": 2.11, "asymmetry": 0.24, "isotope": "33S", "quadrupole_coupling_size_MHz": 3.54, "highest_NQR_line_MHz": 1.79}, "S2": {"Vzz_1e21_V_per_m2": 2.15, "asymmetry": 0.24, "isotope": "33S", "quadrupole_coupling_size_MHz": 3.6, "highest_NQR_line_MHz": 1.82}}}, "structure": {"cell": {"a": 6.396, "b": 11.022, "c": 7.764, "beta": 106.42}, "sites": [["K", "4g", 0, 0.1699, 0], ["Sc", "4h", 0, 0.333, 0.5], ["Ti", "2c", 0, 0, 0.5], ["S", "4i", 0.2547, 0, 0.3138], ["S", "8j", 0.2243, 0.1591, 0.6874]], "relaxed_in": "r²SCAN", "starting_structure": "a calculated one from the Alexandria database"}, "ground_state": {"method": "r²SCAN", "program": "dft", "energy_above_hull_meV_per_atom": 0, "magnetic_order": "none"}, "notes_on_the_results": {"notes": ["Where the asymmetry is near 1, Vzz's sign and axis say little."]}, "run_times": {"this_property": ["r²SCAN single point with electric field gradients (11 atoms, 180 k-points): 17 s on 4 vCPUs (Intel Xeon)."]}}